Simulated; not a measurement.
{"material": "amorphous SiO₂/largely crystalline HfO₂ with an oxide layer of 75% B and 25% Nb", "family": "dipole layers between amorphous silica and largely crystalline hafnia", "design": {"dopant": "Nb", "codopant": "B", "share": 75}, "added_cations_1e14_per_cm2": {"B": 5.44, "Nb": 1.81}, "method": "Learned potentials made this structure. NEP89 quenched the two films, and PET-MAD relaxed them, and then, with every mass set to 25 u, melted the middle of the stack at 5000 K, held it at 3200 K for 4.5 ps, cooled it to 1400 K in 9 ps and then to 100 K, and relaxed it. r²SCAN at 500 eV (PAW, Γ point, dipole correction) then relaxed it for up to 12 steps, towards 0.12 eV/Å. Atoms tagged 0 stayed where the potentials put them, and those tagged 2 moved as one body. The undoped stacks' and crystalline oxides' values were calculated beforehand in the DFT code, with the same PAW files. A threshold shift is the vacuum step of a blank, which is the same stack with a layer of HfO₂, less this stack's.", "check_against_measurements": "This method missed its check: for six elements, differences between mean shifts were 0.32 V off, where 0.25 was allowed and predicting no change gives 0.44. That supports a large change's direction, and not its size. The other quantities are unchecked. No measured shift was compared for B. No measured shift was compared for Nb.", "limits": "There is no silicon channel, gate metal or fixed charge, and the layer was put at the interface by hand. The potentials have no explicit long-range electrostatics. PET-MAD's energies favour large dipoles more than r²SCAN's do, so it probably exaggerates differences between layers. The slab's free faces can set its gap. The melt's height is fixed by an assumed volume for each oxide, which the added thickness mostly repeats.", "note": "This is one small glass. Its step scatters from glass to glass by 0.6 to 1.2 V, depending on the layer, so only the mean of many is a prediction. A state's shares are as the DFT code divides it among the atoms, and another division would give other shares.", "zero_of_the_shifts": "The blank only adds HfO₂ to HfO₂, which should shift nothing, yet its vacuum step lies 0.26 ± 0.05 V from that of the stack with no layer, for an unknown cause. So the zero of these shifts is unsure by about that much, and those from the blank were mostly more negative than the measured ones. This layer's mean shift is negative from the blank and positive from the stack with no layer, so the calculation doesn't show which way it moves a threshold.", "threshold_shift_of_all_cells_V": {"mean": -0.099, "standard_error": 0.079, "cells": 126, "mean_from_the_stack_with_no_layer": 0.168}, "r2SCAN": {"vacuum_step_hafnia_less_silica_eV": -2.659, "slab_gap_eV": 3.635, "highest_filled_state_shares": {"O": 0.95, "Si": 0.04, "Hf": 0.0, "B": 0.0, "Nb": 0.01}, "lowest_empty_state_shares": {"O": 0.39, "Si": 0.0, "Hf": 0.59, "B": 0.0, "Nb": 0.01}, "threshold_shift_V": 1.604, "largest_force_left_eV_per_angstrom": 0.117, "dopants": {"B": {"effective_coordination_number": 2.99, "oxygen_bond_angstrom": 1.371, "share_of_its_oxygens_on_Si": 0.21, "share_of_its_oxygens_on_Hf": 0.29}, "Nb": {"effective_coordination_number": 4.45, "oxygen_bond_angstrom": 1.901, "share_of_its_oxygens_on_Si": 0.4, "share_of_its_oxygens_on_Hf": 0.3}}, "Si_O_Si_bridges": 45, "oxygens_on_one_Si": 7, "O_O_bonds": 0}, "structure_from_the_learned_potentials": {"cell_angstrom": [10.5, 10.5, 29.0], "elements": "O Si O O O Si Si Si Si O O Si O O Si O O Si O O O Si O O O O O Si Si Si O O O O O Si O Si O Si O O O Si Si O O O Si Si O O Si O Si O O O O O O Si O O Si O O O O O O Si Hf O O Hf O Hf O Hf O O Hf O Hf O O O O O Hf Hf Hf O O Hf O O O Hf O Hf O Hf O O O O Hf Hf Hf Hf O Hf O O O Hf O O O O O Hf O Hf O O O O Hf O O O O Hf O O O O O Hf O O B O B O O B O O O O O Nb O Nb B B B O O O O O", "tags": "0001011010000111101011011110001101000101110000011001111010000110010101112222112111222211111122212211222211112211122221122121221111122111212222111111111111111111111111", "positions_angstrom": [[9.705, 2.914, 5.294], [5.353, 4.503, 6.705], [2.316, 9.972, 5.819], [5.585, 3.781, 10.673], [0.91, 6.389, 7.635], [9.804, 5.275, 14.957], [5.056, 10.449, 11.703], [0.956, 6.766, 6.036], [1.096, 6.684, 11.615], [6.154, 0.969, 7.901], [7.594, 1.298, 5.732], [10.492, 2.656, 8.445], [0.578, 3.699, 7.349], [7.388, 8.668, 10.229], [4.365, 2.666, 10.771], [1.343, 7.079, 10.051], [1.704, 9.952, 10.497], [9.18, 1.547, 6.071], [5.268, 10.157, 10.124], [6.654, 5.392, 6.326], [0.137, 3.479, 9.927], [2.181, 9.422, 11.992], [1.204, 1.643, 8.822], [9.321, 2.669, 14.013], [8.077, 0.88, 18.055], [4.871, 1.566, 11.882], [8.74, 5.217, 13.695], [7.882, 5.614, 7.331], [3.874, 9.891, 6.356], [2.011, 6.292, 8.82], [7.668, 7.435, 12.554], [6.286, 6.281, 9.911], [5.508, 2.968, 6.188], [10.194, 6.775, 12.37], [10.183, 0.298, 5.721], [0.75, 9.684, 6.284], [4.953, 0.424, 5.653], [7.622, 7.195, 9.597], [9.308, 1.839, 7.669], [1.623, 4.004, 10.508], [9.789, 0.31, 9.887], [2.818, 3.057, 11.118], [0.666, 5.363, 5.212], [6.073, 1.426, 6.335], [3.725, 6.947, 6.518], [9.153, 5.271, 6.487], [5.13, 4.514, 8.326], [2.332, 4.782, 9.278], [8.684, 6.217, 12.061], [10.303, 4.247, 6.028], [4.221, 5.457, 6.06], [8.203, 1.876, 11.572], [0.811, 0.104, 9.278], [8.856, 9.832, 12.112], [6.242, 4.721, 9.474], [3.804, 10.355, 7.92], [1.417, 5.084, 11.711], [2.442, 7.147, 5.582], [4.506, 8.368, 6.281], [0.769, 9.697, 7.918], [0.193, 8.203, 5.819], [7.549, 8.892, 11.85], [6.318, 9.779, 12.438], [7.91, 7.113, 7.982], [4.909, 0.551, 8.869], [1.987, 7.848, 12.316], [7.689, 4.542, 8.552], [4.256, 1.939, 9.346], [3.37, 6.848, 8.114], [3.744, 9.698, 12.195], [8.853, 6.568, 10.403], [9.34, 0.696, 11.396], [0.944, 6.56, 23.349], [0.936, 2.558, 21.781], [0.944, 5.083, 21.965], [4.442, 1.306, 23.361], [9.735, 1.198, 19.888], [2.672, 10.369, 18.275], [2.694, 5.409, 23.781], [0.91, 2.42, 19.602], [4.4, 3.562, 18.057], [10.08, 9.477, 16.288], [6.191, 3.969, 22.255], [6.194, 0.158, 23.788], [0.94, 1.303, 23.361], [7.94, 10.336, 21.967], [2.82, 1.233, 19.709], [2.748, 3.718, 20.146], [2.511, 6.495, 19.582], [0.142, 1.335, 12.112], [6.198, 4.746, 18.056], [4.48, 2.433, 19.732], [7.942, 6.559, 23.352], [4.439, 7.807, 21.774], [0.942, 10.338, 21.96], [9.516, 5.006, 18.365], [2.691, 2.6, 23.736], [7.937, 2.559, 21.776], [7.907, 3.574, 18.132], [9.749, 10.3, 18.279], [6.194, 7.849, 23.729], [7.941, 1.308, 23.36], [4.443, 10.334, 21.972], [2.692, 3.967, 22.26], [9.633, 3.675, 20.066], [4.447, 9.187, 18.213], [2.662, 9.001, 20.139], [8.001, 8.874, 18.073], [6.192, 9.221, 22.257], [9.691, 9.224, 22.246], [6.389, 10.123, 18.125], [2.853, 4.923, 18.369], [6.006, 1.089, 19.498], [4.443, 6.554, 23.356], [2.686, 7.852, 23.726], [9.684, 2.603, 23.738], [7.938, 7.809, 21.767], [0.87, 7.618, 19.651], [1.189, 8.962, 18.11], [9.693, 5.414, 23.779], [4.441, 5.083, 21.966], [3.552, 0.895, 16.841], [9.692, 7.854, 23.716], [4.306, 7.783, 19.662], [4.439, 2.555, 21.776], [2.691, 9.22, 22.252], [5.827, 0.427, 16.424], [9.747, 6.407, 19.992], [0.126, 6.793, 17.755], [6.219, 8.644, 20.052], [8.092, 7.668, 19.674], [9.693, 0.159, 23.777], [6.192, 5.408, 23.78], [9.734, 9.023, 20.009], [4.819, 6.071, 18.78], [7.967, 2.261, 19.617], [2.687, 0.157, 23.78], [7.627, 6.076, 18.613], [7.942, 5.086, 21.964], [0.944, 7.808, 21.763], [6.189, 2.6, 23.73], [9.69, 3.971, 22.26], [6.177, 3.676, 20.1], [0.9, 1.031, 18.046], [0.163, 2.921, 14.304], [4.681, 2.113, 15.165], [4.694, 1.121, 16.127], [6.462, 2.979, 13.82], [4.63, 4.346, 14.375], [4.937, 5.388, 15.208], [4.263, 6.596, 15.053], [0.507, 4.175, 14.669], [2.441, 8.043, 15.708], [9.19, 4.948, 16.383], [5.874, 5.204, 16.178], [0.6, 7.967, 16.295], [10.418, 6.783, 15.021], [7.994, 3.313, 12.84], [3.151, 6.845, 15.79], [0.891, 0.972, 13.196], [5.245, 3.119, 14.486], [2.693, 5.894, 16.663], [7.923, 4.734, 11.622], [0.961, 4.04, 18.284], [1.047, 1.884, 14.203], [1.477, 10.252, 13.209]]}, "structure_after_r2SCAN": {"cell_angstrom": [10.5, 10.5, 29.0], "elements": "O Si O O O Si Si Si Si O O Si O O Si O O Si O O O Si O O O O O Si Si Si O O O O O Si O Si O Si O O O Si Si O O O Si Si O O Si O Si O O O O O O Si O O Si O O O O O O Si Hf O O Hf O Hf O Hf O O Hf O Hf O O O O O Hf Hf Hf O O Hf O O O Hf O Hf O Hf O O O O Hf Hf Hf Hf O Hf O O O Hf O O O O O Hf O Hf O O O O Hf O O O O Hf O O O O O Hf O O B O B O O B O O O O O Nb O Nb B B B O O O O O", "tags": "0001011010000111101011011110001101000101110000011001111010000110010101112222112111222211111122212211222211112211122221122121221111122111212222111111111111111111111111", "positions_angstrom": [[9.705, 2.914, 5.294], [5.353, 4.503, 6.705], [2.316, 9.972, 5.819], [5.611, 3.771, 10.669], [0.91, 6.389, 7.635], [9.885, 5.366, 14.974], [5.106, 10.449, 11.694], [0.956, 6.766, 6.036], [1.125, 6.7, 11.615], [6.154, 0.969, 7.901], [7.594, 1.298, 5.732], [10.492, 2.656, 8.445], [0.578, 3.699, 7.349], [7.434, 8.664, 10.248], [4.385, 2.664, 10.78], [1.364, 7.093, 10.054], [1.733, 9.968, 10.493], [9.18, 1.547, 6.071], [5.32, 10.167, 10.116], [6.654, 5.392, 6.326], [0.149, 3.482, 9.933], [2.233, 9.444, 11.981], [1.204, 1.643, 8.822], [9.435, 2.709, 14.053], [8.117, 1.1, 18.07], [4.894, 1.562, 11.891], [8.794, 5.241, 13.749], [7.882, 5.614, 7.331], [3.874, 9.891, 6.356], [2.011, 6.292, 8.82], [7.707, 7.447, 12.577], [6.316, 6.27, 9.931], [5.508, 2.968, 6.188], [10.225, 6.777, 12.376], [10.183, 0.298, 5.721], [0.75, 9.684, 6.284], [4.953, 0.424, 5.653], [7.646, 7.193, 9.599], [9.308, 1.839, 7.669], [1.641, 4.01, 10.509], [9.813, 0.321, 9.913], [2.846, 3.081, 11.134], [0.666, 5.363, 5.212], [6.073, 1.426, 6.335], [3.725, 6.947, 6.518], [9.153, 5.271, 6.487], [5.13, 4.514, 8.326], [2.336, 4.786, 9.275], [8.715, 6.233, 12.062], [10.303, 4.247, 6.028], [4.221, 5.457, 6.06], [8.264, 1.889, 11.638], [0.824, 0.104, 9.275], [8.917, 9.833, 12.138], [6.248, 4.716, 9.466], [3.804, 10.355, 7.92], [1.446, 5.101, 11.708], [2.442, 7.147, 5.582], [4.506, 8.368, 6.281], [0.769, 9.697, 7.918], [0.193, 8.203, 5.819], [7.602, 8.904, 11.861], [6.372, 9.795, 12.442], [7.91, 7.113, 7.982], [4.909, 0.551, 8.869], [1.984, 7.882, 12.328], [7.689, 4.542, 8.552], [4.248, 1.926, 9.366], [3.37, 6.848, 8.114], [3.808, 9.653, 12.154], [8.879, 6.566, 10.408], [9.394, 0.708, 11.429], [0.994, 6.763, 23.364], [0.986, 2.76, 21.796], [0.994, 5.286, 21.98], [4.492, 1.509, 23.376], [9.78, 1.409, 19.89], [2.704, 10.57, 18.264], [2.744, 5.612, 23.796], [0.959, 2.617, 19.612], [4.457, 3.783, 18.08], [10.096, 9.641, 16.288], [6.242, 4.172, 22.27], [6.244, 0.36, 23.802], [0.991, 1.505, 23.375], [7.99, 10.539, 21.981], [2.88, 1.448, 19.689], [2.812, 3.934, 20.169], [2.56, 6.715, 19.589], [0.196, 1.357, 12.132], [6.252, 4.974, 18.072], [4.53, 2.653, 19.752], [7.993, 6.761, 23.366], [4.489, 8.009, 21.788], [0.992, 10.541, 21.974], [9.571, 5.206, 18.393], [2.741, 2.802, 23.75], [7.988, 2.762, 21.79], [7.95, 3.79, 18.174], [9.777, 10.509, 18.262], [6.245, 8.052, 23.744], [7.992, 1.51, 23.374], [4.493, 10.537, 21.987], [2.742, 4.17, 22.274], [9.683, 3.881, 20.094], [4.496, 9.404, 18.233], [2.699, 9.216, 20.149], [8.028, 9.099, 18.091], [6.242, 9.424, 22.272], [9.741, 9.426, 22.26], [6.418, 10.352, 18.126], [2.907, 5.14, 18.39], [6.048, 1.3, 19.514], [4.493, 6.756, 23.371], [2.736, 8.055, 23.741], [9.735, 2.806, 23.752], [7.988, 8.012, 21.781], [0.914, 7.833, 19.652], [1.243, 9.153, 18.086], [9.743, 5.617, 23.794], [4.492, 5.285, 21.981], [3.553, 1.058, 16.81], [9.743, 8.057, 23.731], [4.351, 8.0, 19.679], [4.489, 2.758, 21.791], [2.741, 9.423, 22.266], [5.859, 0.698, 16.454], [9.799, 6.628, 20.015], [0.166, 6.995, 17.778], [6.268, 8.858, 20.076], [8.138, 7.885, 19.681], [9.744, 0.362, 23.792], [6.243, 5.61, 23.794], [9.785, 9.238, 20.009], [4.877, 6.285, 18.824], [8.009, 2.469, 19.637], [2.738, 0.36, 23.795], [7.688, 6.302, 18.61], [7.992, 5.289, 21.978], [0.995, 8.011, 21.777], [6.239, 2.803, 23.745], [9.74, 4.174, 22.275], [6.223, 3.892, 20.124], [0.932, 1.234, 18.061], [0.275, 3.004, 14.308], [4.656, 2.371, 15.205], [4.702, 1.352, 16.125], [6.523, 3.042, 13.859], [4.782, 4.566, 14.336], [5.011, 5.599, 15.2], [4.305, 6.788, 15.047], [0.59, 4.267, 14.696], [2.467, 8.224, 15.701], [9.288, 5.074, 16.421], [5.911, 5.434, 16.212], [0.624, 8.137, 16.283], [10.488, 6.89, 15.043], [8.081, 3.336, 12.898], [3.196, 7.04, 15.784], [1.003, 1.043, 13.187], [5.312, 3.302, 14.484], [2.757, 6.101, 16.685], [7.99, 4.732, 11.667], [1.023, 4.242, 18.325], [1.189, 1.995, 14.163], [1.607, 10.331, 13.212]]}, "run_times": ["melt and quench of 2 cells with the learned potential PET-MAD, 64 runs (166 atoms): 2,622 to 7,358 s each on 4 vCPUs (AMD EPYC, Intel Xeon).", "r²SCAN relaxation, 128 runs (166 atoms): 108 to 1,376 s each on 16 vCPUs (AMD EPYC, Intel Xeon).", "HSE06 single point, 4 runs (166 atoms): 600 to 848 s each on 16 vCPUs (AMD EPYC, Intel Xeon)."]}